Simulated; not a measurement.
{"formula": "V4NiRh4", "space_group": "I4/mmm", "property": "relaxed structure and formation energy", "method": {"name": "r²SCAN", "program": "dft", "known_error": "On magnetic metals in our tests, it missed measured formation enthalpies by 0.08 eV per atom and volumes by 2% on average. Its competing phases and elements may have used any of our builds. Put on one zero, their energies agreed within 0.13 meV per atom in nine of ten, but about one magnetic run in fifty ended in another state."}, "notes": ["A learned potential took the relaxation's first steps, and DFT finished it. No distortion of lower symmetry was looked for, except any that an order of spins or orbitals brings, so the crystal may be unstable against one.", "The hull is built from a list of measured and predicted phases of these elements, in the same method. Most of those were relaxed by a learned potential and then loosely by DFT, which in a few left the potential's cell as it was.", "In our tests the cohesive energies of 22 transition metals missed by 0.4 eV per atom on average, and a compound carries its elements' errors in proportion.", "The states at the Fermi level are averaged over about 0.1 eV.", "The formation energy is relative to bcc V, ferromagnetic fcc Ni and fcc Rh.", "Our list of phases has no other structure of this formula, so none was compared.", "r²SCAN can give a metal moments that are too large, or that the real one lacks, and can choose the wrong order."], "caution": "Some of these results are doubtful; see the notes after them.", "values": {"formation_energy_eV_per_atom": -0.325, "energy_above_hull_meV_per_atom": 84, "cohesive_energy_eV_per_atom": 5.34, "band_gap_eV": 0.0, "states_at_fermi_level_per_eV_per_atom": 1.0, "unenhanced_sommerfeld_coefficient_mJ_per_K2_per_mol_of_atoms": 2.36, "density_g_per_cm3": 9.44, "volume_Å3_per_atom": 13.17, "magnetic_order": "antiferromagnetic", "kind_of_order_is_decided_in_this_method": true, "net_moment_μB_per_formula_unit": 0.0, "dimensions_of_bonding": 3, "is_polar": false, "nearest_neighbours_Å": {"V–Rh": 2.58, "Ni–Rh": 2.6}, "neighbours": {"V": "6 Rh (4 at 2.58 and 2 at 2.73 Å), 1 Ni at 2.62 Å and 5 V (4 at 2.71 and 1 at 2.88 Å) [cuboctahedron]", "Ni": "8 Rh at 2.60 Å and 4 V at 2.62 Å [cuboctahedron]", "Rh": "6 V (4 at 2.58 and 2 at 2.73 Å), 2 Ni at 2.60 Å and 4 Rh (2 at 2.66 and 2 at 2.67 Å) [cuboctahedron]"}, "shortest_distances_of_other_pairs_Å": {"Ni–Ni": 3.59}, "lowest_mixture_of_other_formulas": [{"formula": "VRh", "space_group": "Cmmm", "share_of_atoms": 0.778, "formation_energy_eV_per_atom": -0.442, "structure_is_from": "the Materials Project"}, {"formula": "VNi3", "space_group": "I4/mmm", "share_of_atoms": 0.148, "formation_energy_eV_per_atom": -0.223, "structure_is_from": "the Materials Project"}, {"formula": "VRh3", "space_group": "P6_3/mmc", "share_of_atoms": 0.074, "formation_energy_eV_per_atom": -0.424, "structure_is_from": "the Materials Project"}], "energy_above_that_mixture_meV_per_atom": 84}, "structure": {"cell": {"a": 8.128, "c": 3.588}, "sites": [["V", "8i", 0.3227, 0, 0], ["Ni", "2a", 0, 0, 0], ["Rh", "8h", 0.3362, 0.3362, 0]], "relaxed_in": "r²SCAN", "before_relaxation": {"source": "a calculated one from the Alexandria database", "space_group": "I4/mmm", "cell": {"a": 8.204, "c": 3.609}, "sites": [["V", "8i", 0.3246, 0, 0], ["Ni", "2a", 0, 0, 0], ["Rh", "8h", 0.3366, 0.3366, 0]]}}, "notes_on_the_results": {"notes": ["The VRh₃ in the mixture lies 9 meV per atom below a measured form, which is in space group Pm-3m (COD 1523066).", "In its magnetic order, a distortion strains the crystal by up to 0.3% and shifts atoms by up to 0.01 Å, which is averaged out in the structure that is given."]}, "run_times": {"relaxation_and_ground_state": ["The learned potential PET-OMat, first guess at the structure, which DFT may not use (9 atoms): 8 s on 4 vCPUs (Intel Xeon).", "r²SCAN single point, 9 runs (9 atoms): from 8 s (375 k-points, light settings) to 38 s (375 k-points, spin-polarised, light settings) on 4 vCPUs (AMD EPYC), summing to 3.2 min.", "r²SCAN single point, 12 runs (spin-polarised): from 16 s (18 atoms, 192 k-points, light settings) to 52 s (18 atoms, 640 k-points) on 16 vCPUs, summing to 4.8 min.", "r²SCAN relaxation, 3 runs (spin-polarised): from 17 s (9 atoms, 320 k-points, 7 steps) to 40 s (18 atoms, 180 k-points, 8 steps) on 16 vCPUs (AMD EPYC), summing to 83 s.", "r²SCAN single point with band energies (18 atoms, 640 k-points, bands at 288 k-points, spin-polarised): 2.2 min on 16 vCPUs (AMD EPYC).", "Together these used 2.5 vCPU-hours."]}}